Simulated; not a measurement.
{"material": "amorphous SiO₂/largely crystalline HfO₂ with an oxide layer of 75% Gd and 25% Dy", "family": "dipole layers between amorphous silica and largely crystalline hafnia", "design": {"dopant": "Dy", "codopant": "Gd", "share": 75}, "added_cations_1e14_per_cm2": {"Dy": 1.81, "Gd": 5.44}, "method": "Learned potentials made this structure. NEP89 quenched the two films, and PET-MAD relaxed them, and then, with every mass set to 25 u, melted the middle of the stack at 5000 K, held it at 3200 K for 4.5 ps, cooled it to 1400 K in 9 ps and then to 100 K, and relaxed it. r²SCAN in VASP at 420 eV (PAW, Γ point, dipole correction) then relaxed it for up to 12 steps, towards 0.12 eV/Å. Atoms tagged 0 stayed where the potentials put them, and those tagged 2 moved as one body. A threshold shift is the vacuum step of a blank, which is the same stack with a layer of HfO₂, less this stack's. The learned potential is poor for open 4f shells, so it melted Y in place of Dy, and only the DFT relaxation tells the two apart. There Dy is trivalent, with its 4f electrons held in the core, so their levels are left out of the gap. The learned potential is poor for open 4f shells, so it melted Y in place of Gd, and only the DFT relaxation tells the two apart. There Gd is trivalent, with its 4f electrons held in the core, so their levels are left out of the gap. Our DFT code has no PAW file of Eu, Gd or Yb with 4f in the core, so VASP calculated these cells. The undoped ones are our DFT code's.", "check_against_measurements": "This method missed its check: for six elements, differences between mean shifts were 0.32 V off, where 0.25 was allowed and predicting no change gives 0.44. That supports a large change's direction, and not its size. The other quantities are unchecked. Measured with Dy alone, in other stacks: about −0.25 V from a 1 nm cap, of which an unknown share reached the interface (Van Elshocht et al., Journal of Vacuum Science and Technology B 27, 209, 2009). Measured with Gd alone, in other stacks: about −0.35 V from a cap of unknown dose, though +0.11 V without the gate's silicon overlayer (Caraveo-Frescas et al., Applied Physics Letters, 2012).", "limits": "There is no silicon channel, gate metal or fixed charge, and the layer was put at the interface by hand. The potentials have no explicit long-range electrostatics. PET-MAD's energies favour large dipoles more than r²SCAN's do, so it probably exaggerates differences between layers. The slab's free faces can set its gap. The melt's height is fixed by an assumed volume for each oxide, which the added thickness mostly repeats.", "note": "This is one small glass. Its step scatters from glass to glass by 0.6 to 1.2 V, depending on the layer, so only the mean of many is a prediction. A state's shares are of its weight inside VASP's PAW spheres, and another division would give other shares.", "caution": "Some of these results are doubtful; see the notes after them.", "zero_of_the_shifts": "The blank only adds HfO₂ to HfO₂, which should shift nothing, yet its vacuum step lies 0.26 ± 0.05 V from that of the stack with no layer, for an unknown cause. So the zero of these shifts is unsure by about that much, and those from the blank were mostly more negative than the measured ones.", "threshold_shift_of_all_cells_V": {"mean": -0.475, "standard_error": 0.069, "cells": 128, "mean_from_the_stack_with_no_layer": -0.21}, "r2SCAN": {"vacuum_step_hafnia_less_silica_eV": -0.56, "slab_gap_eV": 4.19, "highest_filled_state_shares": {"O": 0.95, "Si": 0.0, "Hf": 0.05, "Gd": 0.0, "Dy": 0.0}, "lowest_empty_state_shares": {"O": 0.21, "Si": 0.03, "Hf": 0.11, "Gd": 0.64, "Dy": 0.01}, "threshold_shift_V": -1.025, "largest_force_left_eV_per_angstrom": 0.406, "dopants": {"Dy": {"effective_coordination_number": 6.76, "oxygen_bond_angstrom": 2.31, "share_of_its_oxygens_on_Si": 0.2, "share_of_its_oxygens_on_Hf": 0.87}, "Gd": {"effective_coordination_number": 5.26, "oxygen_bond_angstrom": 2.297, "share_of_its_oxygens_on_Si": 0.67, "share_of_its_oxygens_on_Hf": 0.38}}, "Si_O_Si_bridges": 40, "oxygens_on_one_Si": 16, "O_O_bonds": 0}, "structure_from_the_learned_potentials": {"cell_angstrom": [10.5, 10.5, 29.0], "elements": "O O Si O O O O Si O O O Si O O O Si O Si Si O O O O O O O Si O Si Si O O O Si O O Si O Si O Si O O O O Si O O Si O Si O O O O Si O O Si O O Si Si O O Si Si O Si Si O O O Hf O Hf O Hf Hf Hf Hf Hf O O O O O Hf O O O O O O O Hf O Hf O Hf O Hf O O Hf O Hf O Hf O O O Hf O O O O Hf O O O O O Hf O Hf Hf O O O Hf O Hf O O O O Hf O Hf O O O O O O O Gd O Gd Gd O Dy Gd O Gd O O O O O Gd O Dy", "tags": "01110110011110011111010011011001010100000110011000001100011110110000110111122212122222121112121122212221112212111122212212121121121111112222212111111111111111111111", "positions_angstrom": [[8.967, 6.445, 8.341], [9.173, 0.317, 15.037], [2.783, 2.751, 11.551], [5.012, 6.742, 9.972], [9.405, 0.626, 8.228], [8.883, 7.457, 13.163], [9.29, 4.963, 10.475], [9.169, 3.607, 6.472], [5.308, 5.463, 5.514], [1.302, 1.482, 15.142], [7.005, 9.12, 12.587], [7.644, 7.67, 12.141], [4.463, 8.33, 12.191], [7.286, 8.563, 8.105], [1.901, 3.538, 7.754], [1.818, 10.253, 11.147], [8.461, 0.225, 10.747], [2.057, 4.365, 9.122], [9.596, 10.354, 9.631], [2.817, 9.71, 9.984], [4.008, 9.13, 7.594], [3.642, 4.704, 9.257], [6.119, 5.39, 7.946], [0.86, 5.498, 9.015], [5.21, 0.211, 11.522], [7.277, 1.67, 12.939], [3.455, 10.267, 8.59], [9.281, 2.536, 11.534], [5.464, 9.605, 12.603], [6.698, 5.622, 6.394], [3.082, 10.198, 5.432], [0.49, 0.176, 10.384], [2.336, 0.606, 7.766], [8.824, 1.71, 15.787], [7.866, 4.524, 6.047], [2.162, 1.249, 11.803], [9.377, 0.523, 6.6], [7.292, 7.122, 6.039], [1.704, 3.716, 6.152], [3.676, 7.601, 5.299], [1.979, 0.696, 6.171], [1.728, 9.335, 12.455], [6.364, 6.661, 12.341], [3.804, 6.419, 7.478], [4.608, 0.813, 9.112], [2.428, 1.104, 16.188], [6.733, 2.047, 10.36], [8.884, 2.026, 6.148], [8.414, 7.812, 9.016], [9.402, 3.874, 8.057], [4.685, 5.792, 8.67], [0.396, 0.261, 6.023], [1.812, 3.447, 10.448], [2.48, 3.358, 13.028], [2.661, 4.949, 5.589], [9.754, 5.168, 8.962], [0.123, 4.007, 5.79], [10.425, 4.442, 12.871], [7.879, 1.581, 11.454], [3.865, 5.8, 12.226], [7.9, 7.598, 10.548], [7.172, 8.71, 6.471], [9.195, 4.182, 11.821], [4.298, 2.636, 11.078], [8.358, 9.813, 6.102], [4.127, 9.036, 5.977], [3.829, 6.07, 5.896], [2.122, 2.226, 5.595], [4.908, 6.817, 11.606], [5.234, 1.444, 10.464], [5.762, 9.239, 5.805], [9.672, 8.804, 9.197], [9.177, 4.191, 18.101], [8.892, 9.042, 15.822], [3.103, 10.119, 15.974], [3.759, 9.116, 22.167], [0.257, 5.235, 23.647], [2.006, 1.28, 23.27], [6.078, 6.382, 15.742], [7.254, 3.872, 22.177], [5.48, 5.462, 19.563], [2.007, 6.532, 23.275], [8.997, 5.283, 21.695], [7.259, 7.68, 23.701], [8.995, 0.032, 21.684], [0.257, 7.678, 23.697], [1.851, 6.685, 17.817], [0.256, 3.869, 22.172], [7.259, 9.351, 19.987], [0.143, 9.308, 19.98], [7.251, 4.173, 20.013], [5.51, 8.002, 21.886], [1.903, 1.42, 17.748], [2.006, 5.282, 21.691], [0.192, 1.377, 19.665], [0.315, 7.899, 18.226], [7.254, 2.427, 23.699], [7.256, 9.118, 22.167], [9.003, 2.756, 21.883], [8.957, 5.542, 19.605], [9.006, 8.002, 21.883], [0.256, 9.117, 22.168], [7.251, 10.485, 23.641], [3.741, 2.109, 16.176], [7.202, 8.078, 18.374], [9.33, 1.74, 17.351], [9.002, 1.282, 23.269], [5.505, 2.756, 21.885], [1.998, 0.113, 19.553], [5.508, 5.284, 21.693], [3.644, 1.406, 19.707], [7.111, 8.261, 16.036], [0.283, 2.941, 18.381], [4.245, 7.302, 15.458], [3.758, 10.482, 23.64], [2.008, 2.753, 21.88], [0.257, 2.426, 23.692], [9.022, 0.188, 19.575], [5.504, 0.033, 21.681], [3.757, 7.677, 23.697], [3.796, 6.613, 19.534], [2.007, 8.003, 21.883], [5.775, 6.688, 17.726], [5.508, 6.531, 23.28], [5.367, 4.127, 18.009], [3.798, 2.838, 18.277], [5.504, 1.278, 23.27], [8.866, 9.537, 17.786], [3.754, 4.106, 20.022], [0.248, 10.485, 23.64], [5.443, 0.22, 19.566], [5.275, 4.736, 14.905], [2.056, 5.49, 19.522], [7.149, 6.679, 19.85], [0.31, 4.078, 20.055], [3.768, 9.421, 19.977], [7.253, 5.236, 23.657], [9.005, 6.533, 23.279], [3.753, 2.425, 23.699], [3.757, 3.869, 22.174], [2.004, 0.03, 21.687], [0.285, 6.581, 19.793], [3.756, 5.235, 23.649], [2.018, 3.986, 18.048], [1.67, 6.601, 14.283], [7.853, 5.531, 15.285], [5.436, 1.534, 18.004], [2.846, 8.542, 14.136], [10.386, 7.866, 16.032], [5.329, 0.4, 16.041], [3.249, 5.144, 14.101], [9.331, 2.935, 14.865], [3.664, 8.007, 17.786], [9.969, 6.091, 14.383], [7.178, 1.904, 15.934], [0.457, 2.286, 13.385], [5.549, 9.459, 17.906], [7.82, 4.534, 12.524], [8.91, 7.0, 18.117], [1.837, 9.265, 18.103], [4.926, 10.005, 14.064], [7.077, 3.605, 14.212], [7.398, 1.326, 19.615], [7.255, 2.915, 18.16]]}, "structure_after_r2SCAN": {"cell_angstrom": [10.5, 10.5, 29.0], "elements": "O O Si O O O O Si O O O Si O O O Si O Si Si O O O O O O O Si O Si Si O O O Si O O Si O Si O Si O O O O Si O O Si O Si O O O O Si O O Si O O Si Si O O Si Si O Si Si O O O Hf O Hf O Hf Hf Hf Hf Hf O O O O O Hf O O O O O O O Hf O Hf O Hf O Hf O O Hf O Hf O Hf O O O Hf O O O O Hf O O O O O Hf O Hf Hf O O O Hf O Hf O O O O Hf O Hf O O O O O O O Gd O Gd Gd O Dy Gd O Gd O O O O O Gd O Dy", "tags": "01110110011110011111010011011001010100000110011000001100011110110000110111122212122222121112121122212221112212111122212212121121121111112222212111111111111111111111", "positions_angstrom": [[8.967, 6.445, 8.341], [8.858, -0.173, 14.83], [2.799, 2.619, 11.522], [5.021, 6.733, 9.939], [9.405, 0.626, 8.228], [8.597, 7.417, 13.344], [9.324, 4.932, 10.478], [9.169, 3.607, 6.472], [5.308, 5.463, 5.514], [1.231, 0.478, 14.714], [6.787, 8.996, 12.578], [7.476, 7.578, 12.145], [4.302, 8.206, 12.036], [7.286, 8.563, 8.105], [1.901, 3.538, 7.754], [1.77, 10.137, 11.012], [8.403, 0.08, 10.673], [2.062, 4.348, 9.133], [9.592, 10.318, 9.597], [2.764, 9.571, 9.869], [4.008, 9.13, 7.594], [3.644, 4.696, 9.246], [6.119, 5.39, 7.946], [0.86, 5.498, 9.015], [5.197, 0.152, 11.419], [7.257, 1.559, 12.782], [3.455, 10.267, 8.59], [9.232, 2.415, 11.34], [5.24, 9.487, 12.489], [6.698, 5.622, 6.394], [3.082, 10.198, 5.432], [0.439, 0.243, 10.329], [2.336, 0.606, 7.766], [8.602, 1.225, 15.596], [7.866, 4.524, 6.047], [2.313, 1.064, 11.613], [9.377, 0.523, 6.6], [7.292, 7.122, 6.039], [1.704, 3.716, 6.152], [3.676, 7.601, 5.299], [1.979, 0.696, 6.171], [1.494, 9.2, 12.235], [6.238, 6.503, 12.297], [3.804, 6.419, 7.478], [4.608, 0.813, 9.112], [2.216, 0.484, 15.981], [6.729, 1.997, 10.239], [8.884, 2.026, 6.148], [8.414, 7.812, 9.016], [9.402, 3.874, 8.057], [4.685, 5.792, 8.67], [0.396, 0.261, 6.023], [1.851, 3.371, 10.42], [2.422, 3.024, 13.031], [2.661, 4.949, 5.589], [9.754, 5.168, 8.962], [0.123, 4.007, 5.79], [10.595, 4.054, 12.786], [7.85, 1.476, 11.319], [3.69, 5.67, 12.067], [7.923, 7.567, 10.576], [7.172, 8.71, 6.471], [9.319, 4.006, 11.782], [4.355, 2.631, 11.106], [8.358, 9.813, 6.102], [4.127, 9.036, 5.977], [3.829, 6.07, 5.896], [2.122, 2.226, 5.595], [4.772, 6.699, 11.554], [5.232, 1.427, 10.455], [5.762, 9.239, 5.805], [9.702, 8.767, 9.169], [8.839, 3.61, 17.818], [8.508, 8.481, 15.312], [3.008, 9.538, 16.002], [3.38, 8.529, 21.847], [-0.122, 4.648, 23.327], [1.627, 0.692, 22.95], [5.74, 6.097, 15.449], [6.875, 3.285, 21.857], [5.114, 4.928, 19.261], [1.628, 5.944, 22.955], [8.618, 4.695, 21.375], [6.88, 7.093, 23.382], [8.616, -0.556, 21.364], [-0.122, 7.09, 23.378], [1.481, 6.149, 17.523], [-0.123, 3.282, 21.852], [6.924, 8.777, 19.724], [-0.263, 8.73, 19.68], [6.882, 3.62, 19.725], [5.13, 7.414, 21.566], [1.489, 0.865, 17.426], [1.627, 4.694, 21.372], [-0.148, 0.803, 19.407], [-0.086, 7.356, 17.942], [6.875, 1.84, 23.379], [6.877, 8.531, 21.847], [8.624, 2.168, 21.563], [8.593, 4.976, 19.303], [8.627, 7.414, 21.563], [-0.124, 8.53, 21.848], [6.872, 9.898, 23.321], [3.414, 1.596, 15.954], [6.88, 7.552, 18.12], [9.003, 1.114, 17.187], [8.623, 0.694, 22.949], [5.126, 2.168, 21.566], [1.611, -0.432, 19.257], [5.129, 4.697, 21.373], [3.255, 0.834, 19.368], [6.635, 8.013, 15.683], [-0.056, 2.365, 18.126], [3.889, 6.927, 15.148], [3.379, 9.895, 23.32], [1.629, 2.165, 21.56], [-0.122, 1.838, 23.372], [8.67, -0.389, 19.227], [5.125, -0.555, 21.362], [3.378, 7.089, 23.377], [3.425, 6.042, 19.235], [1.628, 7.415, 21.563], [5.416, 6.201, 17.419], [5.129, 5.944, 22.96], [5.015, 3.591, 17.731], [3.46, 2.31, 17.987], [5.125, 0.691, 22.95], [8.454, 8.946, 17.485], [3.383, 3.544, 19.72], [-0.131, 9.897, 23.32], [5.086, -0.322, 19.303], [5.031, 4.449, 14.587], [1.685, 4.937, 19.208], [6.774, 6.114, 19.557], [-0.046, 3.507, 19.762], [3.379, 8.853, 19.662], [6.874, 4.648, 23.337], [8.626, 5.945, 22.959], [3.374, 1.837, 23.379], [3.378, 3.281, 21.854], [1.625, -0.558, 21.367], [-0.084, 6.0, 19.484], [3.377, 4.647, 23.329], [1.657, 3.428, 17.75], [1.317, 6.469, 14.014], [7.567, 5.245, 15.234], [5.11, 1.015, 17.766], [2.46, 8.373, 14.014], [9.996, 7.386, 15.839], [5.201, -0.211, 15.908], [2.932, 5.002, 13.941], [9.348, 2.431, 14.802], [3.282, 7.534, 17.567], [9.694, 5.623, 14.271], [6.977, 1.552, 15.678], [0.429, 1.8, 13.222], [5.24, 8.899, 17.732], [8.141, 4.516, 12.728], [8.541, 6.413, 17.848], [1.414, 8.725, 17.821], [4.568, 9.899, 13.863], [6.888, 3.341, 14.112], [7.038, 0.735, 19.336], [6.906, 2.367, 17.93]]}, "notes_on_the_results": {"known_limit": "Where our DFT code holds a lanthanide's 4f shell in the core, it uses pslibrary's PAW files with an added f projector. That projector was set by agreement with VASP, so a repeat in VASP isn't wholly independent. "}, "run_times": ["melt and quench of 2 cells with the learned potential PET-MAD, 64 runs (164 atoms): 1,963 to 4,196 s each on 4 vCPUs (AMD EPYC, Intel Xeon).", "r²SCAN relaxation in VASP, 128 runs (164 atoms): 984 to 3,728 s each on 16 vCPUs (AMD EPYC, Intel Xeon).", "HSE06 single point in VASP, 4 runs (164 atoms): 1,331 to 1,927 s each on 16 vCPUs (AMD EPYC, Intel Xeon)."]}